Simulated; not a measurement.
{"conductor": "Ru (hcp)", "grain_boundary": "asymmetric 86° boundary (8 -9 1 5)/(4 -3 -1 -15)", "guest": "O", "series": ["One O atom in each repeat of the asymmetric 86° boundary (8 -9 1 5)/(4 -3 -1 -15) of Ru (hcp)"], "method_of_the_energies": "Plane-wave PAW DFT in our DFT code, at 0 K, without vibrations or spin–orbit coupling. The periodic cell has 234 atoms, and two boundaries about 16 Å apart, which an inversion makes alike. r²SCAN relaxed its atoms (to 0.015 eV/Å, on a coarser mesh, and without the program's test for saddles) and its third vector. The energies are single points on a mesh of 20 k-points in the whole zone, in a single layer along the normal, with a Gaussian smearing of 0.15 eV extrapolated to none, and with the search for lower electronic states on. Those in PBEsol and RPBE are on r²SCAN's structures, scaled evenly to each method's own bulk volume. The plane waves fade out smoothly around 540 eV in r²SCAN, 510 eV in PBEsol and 510 eV in RPBE. The segregation energy is the cost of moving the guest to the boundary from the perfect crystal, so a negative one favours the boundary. In the perfect crystal the guest has the lowest of 3 forms that r²SCAN relaxed, in holes that a learned potential proposed or in an atom's place. That cell is fixed, and has 144 sites and 66 k-points. Any of the host's atoms that are gained or lost count at the bulk's energy. The clean boundary has the same cutoffs and k-points.", "method_of_the_resistance": "Landauer transmission at zero bias between two semi-infinite perfect crystals, from plane-wave PAW DFT in our DFT code, in r²SCAN, PBEsol and LAK (the meta-GGA of Lebeda, Aschebrock and Kümmel), all on one structure. The junction's potential comes from a slab of 350 atoms, with about 15 Å or more of each crystal, k-points that span 38 Å or more, a Gaussian smearing of 0.1 eV and no search for lower electronic states. Each crystal's potential comes from a bulk run of its own. The plane waves fade out smoothly around 540 eV in r²SCAN, 510 eV in PBEsol and 570 eV in LAK. The conductance per area, G, is averaged over the electrons' energies at 300 K, with the atoms at rest, and is summed over 52 inequivalent k-points in r²SCAN, on a fixed mesh of 10×10. With G₁ and G₂ the perfect crystals' ballistic conductances, the specific resistance is 1/G − (1/G₁ + 1/G₂)/2, a formula that takes the arriving electrons' directions to be randomised. 1 fΩ m² is 10⁻¹⁵ Ω m². The junction is one boundary of the periodic cell, cut midway to the next on each side, and not relaxed again. The program's second, refined self-consistent run was left out.", "structure_found_by": "The clean boundary is the lowest that r²SCAN relaxed after a search on learned potentials. The learned potential PET-MAD relaxed one O atom in each of 161 of the boundary's holes, which gave 143 unlike sites that lie within 4 Å of its plane and beside a disturbed atom. This series takes that potential's three lowest, and others spread evenly over its ranks. This one was number 3 from the lowest, and r²SCAN relaxed it, with no annealing. The guests repeat with the cell.", "tests": "For three lone O and C atoms at such boundaries in Ru and Cu, finer meshes at the boundary changed the segregation energy by at most 0.025 eV (2.5%). A finer sum over k-points, with 15 Å of each crystal in place of 11, changed the added resistance by at most 3% of itself. Thicker grains weren't tested with a guest. Without one, grains about 1.7 times as thick changed the resistance by 7% in MoSi2, by 4% in Cu and by under 2% in seven other conductors. On 15 ordered grain boundaries in 11 conductors, 25 Å of each crystal in the slab changed the resistance by at most 0.5%. As a second code, SIESTA with TBtrans repeated 21 of our smaller general boundaries and faults in PBEsol, on the same structures and by the same formula. Of those, 9 had guests, and all were drawn at random. Our DFT code's whole resistance differed from SIESTA's by a median 0.9%, and by at most 19%.", "lab_check": "We found no usable measurement of what a known amount of an impurity adds to a boundary's resistance. On elemental metals' clean boundaries this method missed its lab check, as in earlier studies, since real polycrystals resisted up to several times as much. These energies haven't been compared with measurements.", "geometry": {"chosen": "At random, from the boundaries with unlike planes on the two sides that fit a small periodic cell, are turned by over 15° and lie over 10° from a symmetric one. It stands for a general boundary, but isn't a draw from a real film's.", "lower grain": {"plane": "(8 -9 1 5)", "along_x": "[0 -1 1 -2]"}, "upper grain": {"plane": "(4 -3 -1 -15)", "along_x": "[-2 -5 7 0]"}, "disorientation_deg": 86, "that_smallest_equivalent_rotation's_axis_from_the_boundary's_normal_deg": 52, "largest_strain_of_either_grain_in_the_plane_percent": 0.14, "r²SCAN_lattice_constants_A": [2.704, 2.704, 4.262]}, "guests_per_nm2": 0.97, "segregation_energy_eV": {"r²SCAN": -2.1, "PBEsol": -2.08, "RPBE": -1.96}, "resistance": {"r²SCAN": {"specific_resistance_fOhm_m2": 0.831, "conductance_per_fOhm_m2": 0.6943, "perfect_crystal's_ballistic_conductance_per_fOhm_m2": {"lower grain": 1.53, "upper grain": 1.76}, "percent_of_channels_reflected": {"lower grain": 54.8, "upper grain": 60.6}, "percent_that_must_reflect_for_want_of_a_channel_at_the_same_wavevector_of_this_cell": {"lower grain": 0.0, "upper grain": 13.0}, "change_in_the_resistance_on_every_other_k_point_percent": 0.0}, "PBEsol": {"specific_resistance_fOhm_m2": 0.832, "conductance_per_fOhm_m2": 0.692, "perfect_crystal's_ballistic_conductance_per_fOhm_m2": {"lower grain": 1.53, "upper grain": 1.75}, "percent_of_channels_reflected": {"lower grain": 54.7, "upper grain": 60.5}, "percent_that_must_reflect_for_want_of_a_channel_at_the_same_wavevector_of_this_cell": {"lower grain": 0.0, "upper grain": 13.0}, "change_in_the_resistance_on_every_other_k_point_percent": -0.1}, "LAK": {"specific_resistance_fOhm_m2": 0.837, "conductance_per_fOhm_m2": 0.6922, "perfect_crystal's_ballistic_conductance_per_fOhm_m2": {"lower grain": 1.54, "upper grain": 1.77}, "percent_of_channels_reflected": {"lower grain": 55.0, "upper grain": 60.8}, "percent_that_must_reflect_for_want_of_a_channel_at_the_same_wavevector_of_this_cell": {"lower grain": 0.0, "upper grain": 13.0}, "change_in_the_resistance_on_every_other_k_point_percent": 0.0}}, "its_range_across_methods_as_percent_of_their_mean": 0.7, "resistivity_that_one_such_boundary_across_a_line_every_10_nm_would_add_uOhm_cm": {"r²SCAN": 8.31, "PBEsol": 8.32, "LAK": 8.37}, "the_clean_boundary": {"r²SCAN_energy_J_m2": 2.27, "specific_resistance_fOhm_m2": {"r²SCAN": 0.814, "PBEsol": 0.816, "LAK": 0.822}}, "added_resistance": {"fOhm_m2": {"r²SCAN": 0.017, "PBEsol": 0.017, "LAK": 0.015}, "as_percent_of_the_clean": {"r²SCAN": 2.1, "PBEsol": 2.1, "LAK": 1.8}, "agreement": "Every method has the resistance rise.", "fOhm_m2_on_every_other_k_point": {"r²SCAN": 0.011, "PBEsol": 0.011, "LAK": 0.008}}, "the_boundary": {"about": "In r²SCAN, against the perfect crystal with as many atoms. An atom is disturbed if its dozen or so nearest neighbours lie, as a root mean square, over 0.26 Å from their places on either side. Those counts, the distances and the holes are of the host's atoms alone. A guest's neighbours reach to 1.25 times its shortest bond to another element, allowing for the atoms' sizes.", "guests": [{"height_over_the_boundary's_plane_A": -0.4, "neighbours_A": [["Ru", 1.96], ["Ru", 1.98], ["Ru", 2.0], ["Ru", 2.02]], "Voronoi_volume_A3": 11.6, "Bader_charge_e": -0.99}], "the_guest_in_the_bulk": {"sort": "an added atom", "neighbours_A": [["Ru", 1.88], ["Ru", 1.91], ["Ru", 1.91], ["Ru", 1.91]], "Voronoi_volume_A3": 9.9, "Bader_charge_e": -0.98}, "farthest_that_a_host_atom_moved_A": 1.13, "with_the_guests": {"repeat's_area_A2": 103.6, "excess_volume_A3_per_A2": 0.42, "disturbed_atoms_per_nm2": 40.6, "thickness_of_their_layer_A": 6.8, "change_in_pairs_within_3.24_A_per_nm2": {"Ru–Ru": -25.1}, "shortest_distances_A": {"Ru–Ru": {"here": 2.39, "in_the_bulk": 2.64}}, "roomiest_hole's_distance_to_its_atoms_A": {"here": 2.27, "in_the_bulk": 1.89}}, "clean": {"repeat's_area_A2": 103.6, "excess_volume_A3_per_A2": 0.33, "disturbed_atoms_per_nm2": 38.6, "thickness_of_their_layer_A": 6.7, "change_in_pairs_within_3.24_A_per_nm2": {"Ru–Ru": -19.3}, "shortest_distances_A": {"Ru–Ru": {"here": 2.38, "in_the_bulk": 2.64}}, "roomiest_hole's_distance_to_its_atoms_A": {"here": 2.19, "in_the_bulk": 1.89}}}, "structure": {"repeat_in_the_plane_A": [[9.7382, 0.0, 0.0], [0.3638, 10.6345, 0.0]], "lower_crystal": {"fills_the_heights_below_A": -0.13, "vectors_A": [[9.7382, 0.0, 0.0], [0.3638, 10.6345, 0.0], [1.1266, -2.4437, 0.2608]], "atoms_A": [["Ru", 5.617, 1.09, -0.022], ["Ru", 4.123, 0.629, 2.108]]}, "atoms_between_A": [["Ru", 5.618, 1.087, -0.017], ["Ru", 4.484, 9.547, 0.017], ["Ru", 7.105, 9.281, 0.238], ["Ru", 5.613, 7.099, 0.284], ["Ru", 8.233, 6.835, 0.505], ["Ru", 6.733, 4.66, 0.551], ["Ru", 9.358, 4.393, 0.766], ["Ru", 7.862, 2.215, 0.812], ["Ru", 0.747, 1.947, 1.026], ["Ru", 9.351, 10.405, 1.062], ["Ru", 2.238, 10.139, 1.283], ["Ru", 0.741, 7.961, 1.315], ["Ru", 3.369, 7.698, 1.53], ["Ru", 1.87, 5.513, 1.576], ["Ru", 4.494, 5.251, 1.807], ["Ru", 2.996, 3.072, 1.847], ["Ru", 5.617, 2.816, 2.064], ["Ru", 4.126, 0.636, 2.114], ["Ru", 6.745, 0.369, 2.322], ["Ru", 5.619, 8.827, 2.372], ["Ru", 8.231, 8.554, 2.577], ["Ru", 6.741, 6.375, 2.638], ["Ru", 9.358, 6.108, 2.83], ["Ru", 7.875, 3.929, 2.918], ["Ru", 0.756, 3.663, 3.104], ["Ru", 9.013, 1.488, 3.162], ["Ru", 1.89, 1.221, 3.37], ["Ru", 0.756, 9.684, 3.425], ["Ru", 3.378, 9.412, 3.597], ["Ru", 1.857, 7.222, 3.642], ["Ru", 4.496, 6.984, 3.868], ["Ru", 2.993, 4.81, 3.941], ["Ru", 5.616, 4.525, 4.161], ["Ru", 4.097, 2.347, 4.208], ["Ru", 6.71, 2.084, 4.402], ["Ru", 5.587, 10.535, 4.47], ["Ru", 8.241, 10.28, 4.673], ["Ru", 6.738, 8.102, 4.747], ["Ru", 9.364, 7.823, 4.931], ["Ru", 7.855, 5.65, 5.001], ["Ru", 0.758, 5.384, 5.217], ["Ru", 9.005, 3.25, 5.24], ["Ru", 0.402, 0.778, 5.484], ["Ru", 1.878, 2.955, 5.491], ["Ru", 1.9, 8.937, 5.658], ["Ru", 3.002, 0.49, 5.796], ["Ru", 3.018, 6.541, 5.932], ["Ru", 4.514, 8.701, 6.032], ["Ru", 5.594, 6.285, 6.234], ["Ru", 4.107, 4.035, 6.315], ["Ru", 6.774, 3.789, 6.51], ["Ru", 5.228, 1.665, 6.586], ["Ru", 7.865, 1.378, 6.614], ["Ru", 6.711, 9.851, 6.82], ["Ru", 9.353, 9.546, 6.896], ["Ru", 7.88, 7.368, 7.103], ["Ru", 0.733, 7.093, 7.189], ["Ru", 8.981, 4.938, 7.377], ["Ru", 1.879, 4.652, 7.496], ["Ru", 2.778, 2.115, 7.851], ["Ru", 2.094, 10.229, 7.884], ["Ru", 0.088, 1.384, 8.124], ["Ru", 4.637, 10.446, 8.192], ["Ru", 3.99, 5.805, 8.22], ["Ru", 5.652, 8.031, 8.394], ["O", 1.6, 8.355, 8.448], ["Ru", 6.608, 5.474, 8.469], ["Ru", 5.16, 3.451, 8.616], ["Ru", 6.647, 1.06, 8.761], ["Ru", 7.87, 3.24, 9.014], ["Ru", 8.042, 9.249, 9.023], ["Ru", 0.734, 3.43, 9.22], ["Ru", 3.261, 8.161, 9.46], ["Ru", 0.309, 7.611, 9.777], ["Ru", 7.579, 7.029, 10.057], ["Ru", 4.449, 1.686, 10.063], ["Ru", 1.921, 1.164, 10.2], ["Ru", 8.956, 0.579, 10.379], ["Ru", 4.91, 6.379, 10.408], ["Ru", 2.279, 5.731, 10.426], ["Ru", 9.362, 5.229, 10.653], ["Ru", 6.686, 10.539, 10.843], ["Ru", 6.726, 4.493, 10.967], ["Ru", 4.138, 10.002, 10.987], ["Ru", 1.494, 9.481, 11.204], ["Ru", 4.138, 4.022, 11.242], ["Ru", 8.643, 8.887, 11.533], ["Ru", 1.552, 3.424, 11.539], ["Ru", 8.58, 2.82, 11.715], ["Ru", 6.007, 8.247, 11.767], ["Ru", 3.35, 7.637, 11.996], ["Ru", 6.014, 2.22, 12.064], ["Ru", 0.751, 7.009, 12.223], ["Ru", 3.349, 1.598, 12.333], ["Ru", 7.856, 6.408, 12.533], ["Ru", 0.719, 1.024, 12.534], ["Ru", 7.855, 0.442, 12.839], ["Ru", 5.242, 5.803, 12.841], ["Ru", 2.627, 5.239, 13.0], ["Ru", 5.571, 10.436, 13.132], ["Ru", 9.728, 4.632, 13.234], ["Ru", 2.974, 9.875, 13.356], ["Ru", 7.123, 4.047, 13.542], ["Ru", 0.383, 9.27, 13.613], ["Ru", 4.49, 3.445, 13.794], ["Ru", 7.484, 8.657, 13.871], ["Ru", 1.862, 2.854, 14.103], ["Ru", 4.856, 8.064, 14.128], ["Ru", 8.988, 2.277, 14.347], ["Ru", 2.235, 7.468, 14.378], ["Ru", 9.363, 6.874, 14.602], ["Ru", 6.36, 1.666, 14.61], ["Ru", 3.732, 1.073, 14.891], ["Ru", 6.737, 6.286, 14.91], ["Ru", 1.109, 0.487, 15.124], ["Ru", 4.104, 5.691, 15.184], ["Ru", 8.601, 10.51, 15.389], ["Ru", 1.487, 5.107, 15.4]], "upper_crystal": {"fills_the_heights_above_A": 15.54, "vectors_A": [[-9.7382, 0.0, 0.0], [-0.3638, -10.6345, 0.0], [-2.6212, -0.5951, 0.2604]], "atoms_A": [["Ru", 1.489, 5.101, 15.432], ["Ru", 1.866, 2.859, 14.086]]}}, "run_times": ["relaxations of the guest in the boundary's holes, on the learned potential PET-MAD (234 atoms): 521 s on 32 vCPUs (Intel Xeon).", "r²SCAN relaxation of the boundary with its guest, in our DFT code (234 atoms): 27 s on one H200.", "r²SCAN single points of the grains' perfect crystals, in our DFT code, 2 runs (2 atoms): 8 to 21 s each on one H200.", "r²SCAN relaxation of the clean boundary, in our DFT code (232 atoms): 12 s on one H200.", "relaxations of the guest in the perfect crystal's holes, on the learned potential PET-MAD (145 atoms): 95 s on 16 vCPUs (Intel Xeon).", "r²SCAN relaxation of the guest in the perfect crystal, in our DFT code, 3 runs (144 to 145 atoms): 184 to 344 s each on 16 vCPUs (AMD EPYC).", "r²SCAN single point of the perfect supercell, in our DFT code (144 atoms): 56 s on 16 vCPUs (AMD EPYC).", "r²SCAN single point of the guest in the perfect crystal, in our DFT code (145 atoms): 90 s on one H200.", "r²SCAN single point of the perfect supercell, in our DFT code (144 atoms): 72 s on one H200.", "PBEsol relaxation of the bulk, in our DFT code (2 atoms): 8 s on 16 vCPUs (AMD EPYC).", "PBEsol single point of the guest in the perfect crystal, in our DFT code (145 atoms): 56 s on one H200.", "PBEsol single point of the perfect supercell, in our DFT code (144 atoms): 40 s on one H200.", "RPBE relaxation of the bulk, in our DFT code (2 atoms): 9 s on 16 vCPUs (AMD EPYC).", "RPBE single point of the guest in the perfect crystal, in our DFT code (145 atoms): 57 s on one H200.", "RPBE single point of the perfect supercell, in our DFT code (144 atoms): 44 s on one H200.", "r²SCAN single point of the bicrystal with its guests, in our DFT code (234 atoms): 204 s on one H200.", "PBEsol single point of the bicrystal with its guests, in our DFT code (234 atoms): 85 s on one H200.", "PBEsol single points of the grains' perfect crystals, in our DFT code (2 atoms): 9 s on one H200.", "RPBE single point of the bicrystal with its guests, in our DFT code (234 atoms): 50 s on one H200.", "RPBE single points of the grains' perfect crystals, in our DFT code (2 atoms): 10 s on one H200.", "r²SCAN single point of the bicrystal, in our DFT code (232 atoms): 176 s on one H200.", "PBEsol single point of the bicrystal, in our DFT code (232 atoms): 81 s on one H200.", "RPBE single point of the bicrystal, in our DFT code (232 atoms): 50 s on one H200.", "r²SCAN transmission in our DFT code, 2 runs (349 to 350 atoms): 325 to 342 s each on one H200.", "PBEsol transmission in our DFT code, 2 runs (349 to 350 atoms): 298 to 302 s each on one H200.", "LAK transmission in our DFT code, 2 runs (349 to 350 atoms): 366 to 375 s each on one H200.", "r²SCAN relaxation of the boundary with its guests taken out again, in our DFT code (232 atoms): 31 s on one H200."]}